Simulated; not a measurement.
{"series": "H₂ molecules in amorphous In–Ga–Zn oxides in which Zn is 2/3 of the cations", "what_changes": "how much of the rest is Ga, in place of In, and the rate of cooling where the members' names differ in it", "about": "These values are gathered from the members' own records, and the series may have further members that aren't given here. A pair of members is compared in the methods that have both. The methods disagree on it if two put it in opposite orders, each by more than any stated margin, and it's otherwise too close to tell if one is within that margin. Signs are counted likewise. A percentage is null where the mean size is within the margin. Agreement between methods doesn't show that they're right.", "quantities": [{"quantity": "the mean over sites of the formation energy at charge 0, where H₂ stays whole, in eV", "methods_and_checks": ["Plane-wave PAW DFT, in periodic amorphous cells of about 72 metal atoms that a learned potential quenched and r²SCAN relaxed. r²SCAN found the structures, and the hybrids are single points there. DD-PBE0 has 1/ε∞ of exact exchange, and HISS is a double range-separated hybrid. \"HSE06, relaxed\" is no single point, but has each structure converged again in HSE06. At each charge DFT relaxed starting structures about the site, and for a full shell that stayed there a learned potential proposed more. The lowest form at the site was taken, which needn't be the lowest in the cell. Where hops were searched, it then settled, step by step, into any lower minimum that it reaches with its electrons kept, either over less than 0.2 eV or, if that minimum is no hop away, by a way no higher than its lowest hop. Values are for the settled form unless they say otherwise. Only intact H₂ was searched, and a split pair may lie lower. Its turning is treated as a harmonic vibration, which is crude in a wide void. A formation energy has the Fermi level at the conduction edge, counts O from ½O₂ and H from ½H₂ at rest, and has Kumagai and Oba's correction for a charge's images. A level (q/q′) is the Fermi level at which those charges tie. Levels are counted from the same method's conduction edge in the perfect cell, with its atoms at rest, so a negative one is in the gap and a positive one in the band. A site that has no such form, as one that traps nothing, has no value. Two sites of a cell that give the same values, as where they lead to one form, count once. The methods share their sites, so they can agree on a difference that is only the sites' scatter, and the margin is only about one standard error of a difference. From each method's conduction edge, 29 levels lay on average 0.57 eV higher in r²SCAN than in the RPA with G₀W₀'s edge, and 0.40 higher in HSE06 (19 and 14% of G₀W₀'s gap). DD-PBE0's and HISS's differed from the RPA's by 2 and 5% of it (root mean squares), though their gaps are 17% wider. In a larger sample r²SCAN's offset from the RPA was about 60% greater in Ga₂O₃ than in In-rich films, and HSE06's 35% (from seven and eight levels), so both probably understate a fall in levels with Ga. Shallow forms may ionise in a larger cell, and are commonest in films with little Ga. We found no measured energy of H₂ in such a film, so that is unchecked. In crystalline ZnO, r²SCAN's harmonic H–H stretch was 1.4% under the one that measured lines imply."], "members": [{"member": "In:Ga:Zn = 1:0:2, cooled at 10 K/ps", "note": "Over 6 of 7 sites, with a standard error of about 0.06.", "r²SCAN": 0.26, "HSE06": 0.38, "DD-PBE0": 0.37, "HISS": 0.31, "HSE06, relaxed": 0.38}, {"member": "In:Ga:Zn = 1:1:4, cooled at 10 K/ps", "note": "Over 6 of 6 sites, with a standard error of about 0.05.", "r²SCAN": 0.11, "HSE06": 0.23, "DD-PBE0": 0.21, "HISS": 0.16, "HSE06, relaxed": 0.23}, {"member": "In:Ga:Zn = 0:1:2, cooled at 30 K/ps", "note": "Over 7 of 7 sites, with a standard error of about 0.03.", "r²SCAN": -0.03, "HSE06": 0.07, "DD-PBE0": 0.06, "HISS": 0.03, "HSE06, relaxed": 0.07}], "agreement": {"margin": 0.08, "all methods": {"on_each_member's_sign": {"agree": 2, "disagree": 0, "too_close_to_tell": 1}, "on_each_pair's_order": {"agree": 3, "disagree": 0}}, "HSE06 against r²SCAN": {"on_each_member's_sign": {"agree": 2, "disagree": 0, "too_close_to_tell": 1}, "on_each_pair's_order": {"agree": 3, "disagree": 0}, "mean_difference": 0.113, "mean_absolute_difference_as_percent_of_the_mean_size": 85.0, "mean_absolute_difference_in_changes_between_members_as_percent_of_their_mean_size": 6.9}, "DD-PBE0 against r²SCAN": {"on_each_member's_sign": {"agree": 2, "disagree": 0, "too_close_to_tell": 1}, "on_each_pair's_order": {"agree": 3, "disagree": 0}, "mean_difference": 0.1, "mean_absolute_difference_as_percent_of_the_mean_size": 75.0, "mean_absolute_difference_in_changes_between_members_as_percent_of_their_mean_size": 6.9}, "HISS against r²SCAN": {"on_each_member's_sign": {"agree": 2, "disagree": 0, "too_close_to_tell": 1}, "on_each_pair's_order": {"agree": 3, "disagree": 0}, "mean_difference": 0.0533, "mean_absolute_difference_as_percent_of_the_mean_size": 40.0, "mean_absolute_difference_in_changes_between_members_as_percent_of_their_mean_size": 3.4}, "HSE06, relaxed against r²SCAN": {"on_each_member's_sign": {"agree": 2, "disagree": 0, "too_close_to_tell": 1}, "on_each_pair's_order": {"agree": 3, "disagree": 0}, "mean_difference": 0.113, "mean_absolute_difference_as_percent_of_the_mean_size": 85.0, "mean_absolute_difference_in_changes_between_members_as_percent_of_their_mean_size": 6.9}}}, {"quantity": "the mean over sites of the barrier of the lowest hop found at charge 0 (from H₂ to one H on metal and a hydroxyl), in eV", "methods_and_checks": ["Plane-wave PAW DFT, in periodic amorphous cells of about 72 metal atoms that a learned potential quenched and r²SCAN relaxed. r²SCAN found the structures, and the hybrids are single points there. DD-PBE0 has 1/ε∞ of exact exchange, and HISS is a double range-separated hybrid. \"HSE06, relaxed\" is no single point, but has each structure converged again in HSE06. At each charge DFT relaxed starting structures about the site, and for a full shell that stayed there a learned potential proposed more. The lowest form at the site was taken, which needn't be the lowest in the cell. Where hops were searched, it then settled, step by step, into any lower minimum that it reaches with its electrons kept, either over less than 0.2 eV or, if that minimum is no hop away, by a way no higher than its lowest hop. Values are for the settled form unless they say otherwise. Only intact H₂ was searched, and a split pair may lie lower. Its turning is treated as a harmonic vibration, which is crude in a wide void. A hop moves an O or H by over 1.5 Å to another site, or changes what an H is bonded to. It keeps any trapped electrons at every minimum and saddle on its way, and in r²SCAN has a barrier back of at least 0.15 eV. Its barrier is r²SCAN's highest saddle over the start, with no zero-point energy or correction for images. Where it has several, those within 0.1 eV of that one were tested too, and some lower ones, as where its prefactor is large. Its rate adds the waiting time over any of them that lengthens the wait by a quarter or more in some method. An untested one may still be the slowest. A rate is along that one way, and counts no time in any minimum but the start. A hop's end may fall further. A single hop may be undone, so these aren't the activation energies of diffusion. A hop is a site's lowest of its sort in r²SCAN, even where the defect would sooner ionise. A site has no value where none of that sort was converged, and may have none where its search suggests a lower one, so those that have one needn't be typical. Nor has it one in a method in which the hop is shallow, with a filled level at its start or a counted saddle over the conduction edge or within 0.3 eV of it. Two sites of a cell that give the same values, as where they lead to one form, count once. The methods share their sites, so they can agree on a difference that is only the sites' scatter, and the margin is only about one standard error of a difference. Against the RPA at the same structures, 36 barriers of defects with H were on average 12% lower in r²SCAN, and 7 to 8% in HSE06 and DD-PBE0, while HISS's scattered by 12%. For 24 of bare vacancies, the root mean square difference was 5% in HSE06 and DD-PBE0, 10% in r²SCAN and 14% in HISS. Converged again in cells eight times as large, in r²SCAN at the lower cutoff, 61 barriers moved by 0.10 eV (root mean square; 12% of their mean), and most where the defect rearranges the film widely. Nine more had saddles whose filled level lay over r²SCAN's conduction edge or within 0.3 eV of it, and at least four of those ionised. Even with their electrons kept at the defect, the nine fell by 25% on average (17% in HSE06 at those structures), and two by over 75%. We found no measured barrier or rate that is known to be this defect's, so these values are unchecked. Models of films' anneals and transistors' drift that were built on like calculations have missed their tests against measurements."], "members": [{"member": "In:Ga:Zn = 1:0:2, cooled at 10 K/ps", "note": "Over 6 of 7 sites, with a standard error of about 0.04.", "r²SCAN": 0.38, "HSE06": 0.4, "DD-PBE0": 0.4, "HISS": 0.47, "HSE06, relaxed": 0.4}, {"member": "In:Ga:Zn = 1:1:4, cooled at 10 K/ps", "note": "Over 6 of 6 sites, with a standard error of about 0.08.", "r²SCAN": 0.38, "HSE06": 0.4, "DD-PBE0": 0.42, "HISS": 0.51, "HSE06, relaxed": 0.4}, {"member": "In:Ga:Zn = 0:1:2, cooled at 30 K/ps", "note": "Over 7 of 7 sites, with a standard error of about 0.08.", "r²SCAN": 0.46, "HSE06": 0.46, "DD-PBE0": 0.47, "HISS": 0.51, "HSE06, relaxed": 0.46}], "agreement": {"margin": 0.11, "all methods": {"on_each_member's_sign": {"agree": 3, "disagree": 0}, "on_each_pair's_order": {"agree": 0, "disagree": 0, "too_close_to_tell": 3}}, "HSE06 against r²SCAN": {"on_each_member's_sign": {"agree": 3, "disagree": 0}, "on_each_pair's_order": {"agree": 0, "disagree": 0, "too_close_to_tell": 3}, "mean_difference": 0.0133, "mean_absolute_difference_as_percent_of_the_mean_size": 3.3, "mean_absolute_difference_in_changes_between_members_as_percent_of_their_mean_size": null}, "DD-PBE0 against r²SCAN": {"on_each_member's_sign": {"agree": 3, "disagree": 0}, "on_each_pair's_order": {"agree": 0, "disagree": 0, "too_close_to_tell": 3}, "mean_difference": 0.0233, "mean_absolute_difference_as_percent_of_the_mean_size": 5.7, "mean_absolute_difference_in_changes_between_members_as_percent_of_their_mean_size": null}, "HISS against r²SCAN": {"on_each_member's_sign": {"agree": 3, "disagree": 0}, "on_each_pair's_order": {"agree": 0, "disagree": 0, "too_close_to_tell": 3}, "mean_difference": 0.09, "mean_absolute_difference_as_percent_of_the_mean_size": 22.1, "mean_absolute_difference_in_changes_between_members_as_percent_of_their_mean_size": null}, "HSE06, relaxed against r²SCAN": {"on_each_member's_sign": {"agree": 3, "disagree": 0}, "on_each_pair's_order": {"agree": 0, "disagree": 0, "too_close_to_tell": 3}, "mean_difference": 0.0133, "mean_absolute_difference_as_percent_of_the_mean_size": 3.3, "mean_absolute_difference_in_changes_between_members_as_percent_of_their_mean_size": null}}}, {"quantity": "the mean over sites of log10 of the rate per second of the lowest hop found at charge 0 (from H₂ to one H on metal and a hydroxyl), at 400 °C", "methods_and_checks": ["Plane-wave PAW DFT, in periodic amorphous cells of about 72 metal atoms that a learned potential quenched and r²SCAN relaxed. r²SCAN found the structures, and the hybrids are single points there. DD-PBE0 has 1/ε∞ of exact exchange, and HISS is a double range-separated hybrid. \"HSE06, relaxed\" is no single point, but has each structure converged again in HSE06. At each charge DFT relaxed starting structures about the site, and for a full shell that stayed there a learned potential proposed more. The lowest form at the site was taken, which needn't be the lowest in the cell. Where hops were searched, it then settled, step by step, into any lower minimum that it reaches with its electrons kept, either over less than 0.2 eV or, if that minimum is no hop away, by a way no higher than its lowest hop. Values are for the settled form unless they say otherwise. Only intact H₂ was searched, and a split pair may lie lower. Its turning is treated as a harmonic vibration, which is crude in a wide void. A hop moves an O or H by over 1.5 Å to another site, or changes what an H is bonded to. It keeps any trapped electrons at every minimum and saddle on its way, and in r²SCAN has a barrier back of at least 0.15 eV. Its barrier is r²SCAN's highest saddle over the start, with no zero-point energy or correction for images. Where it has several, those within 0.1 eV of that one were tested too, and some lower ones, as where its prefactor is large. Its rate adds the waiting time over any of them that lengthens the wait by a quarter or more in some method. An untested one may still be the slowest. A rate is along that one way, and counts no time in any minimum but the start. A hop's end may fall further. A single hop may be undone, so these aren't the activation energies of diffusion. A hop is a site's lowest of its sort in r²SCAN, even where the defect would sooner ionise. A site has no value where none of that sort was converged, and may have none where its search suggests a lower one, so those that have one needn't be typical. Nor has it one in a method in which the hop is shallow, with a filled level at its start or a counted saddle over the conduction edge or within 0.3 eV of it. Rates are from harmonic transition-state theory with quantum modes and no thermal expansion, times Skodje and Truhlar's tunnelling factor for a parabolic barrier. A prefactor is one saddle's rate divided by exp(−barrier/kT), so it includes the zero-point energy, which the barrier leaves out. Every method's rate has r²SCAN's prefactor, in which any other mode within 15 cm⁻¹ of zero counts as 15. Two sites of a cell that give the same values, as where they lead to one form, count once. The methods share their sites, so they can agree on a difference that is only the sites' scatter, and the margin is only about one standard error of a difference. Against the RPA at the same structures, 36 barriers of defects with H were on average 12% lower in r²SCAN, and 7 to 8% in HSE06 and DD-PBE0, while HISS's scattered by 12%. For 24 of bare vacancies, the root mean square difference was 5% in HSE06 and DD-PBE0, 10% in r²SCAN and 14% in HISS. Converged again in cells eight times as large, in r²SCAN at the lower cutoff, 61 barriers moved by 0.10 eV (root mean square; 12% of their mean), and most where the defect rearranges the film widely. Nine more had saddles whose filled level lay over r²SCAN's conduction edge or within 0.3 eV of it, and at least four of those ionised. Even with their electrons kept at the defect, the nine fell by 25% on average (17% in HSE06 at those structures), and two by over 75%. We found no measured barrier or rate that is known to be this defect's, so these values are unchecked. Models of films' anneals and transistors' drift that were built on like calculations have missed their tests against measurements."], "members": [{"member": "In:Ga:Zn = 1:0:2, cooled at 10 K/ps", "note": "Over 6 of 7 sites, with a standard error of about 0.24.", "r²SCAN": 9.4, "HSE06": 9.3, "DD-PBE0": 9.3, "HISS": 8.8, "HSE06, relaxed": 9.3}, {"member": "In:Ga:Zn = 1:1:4, cooled at 10 K/ps", "note": "Over 6 of 6 sites, with a standard error of about 0.46.", "r²SCAN": 9.7, "HSE06": 9.5, "DD-PBE0": 9.4, "HISS": 8.7, "HSE06, relaxed": 9.5}, {"member": "In:Ga:Zn = 0:1:2, cooled at 30 K/ps", "note": "Over 7 of 7 sites, with a standard error of about 0.54.", "r²SCAN": 8.3, "HSE06": 8.3, "DD-PBE0": 8.2, "HISS": 7.9, "HSE06, relaxed": 8.3}], "agreement": {"margin": 0.76, "all methods": {"on_each_member's_sign": {"agree": 3, "disagree": 0}, "on_each_pair's_order": {"agree": 2, "disagree": 0, "too_close_to_tell": 1}}, "HSE06 against r²SCAN": {"on_each_member's_sign": {"agree": 3, "disagree": 0}, "on_each_pair's_order": {"agree": 2, "disagree": 0, "too_close_to_tell": 1}, "mean_difference": -0.1, "mean_absolute_difference_as_percent_of_the_mean_size": 1.1, "mean_absolute_difference_in_changes_between_members_as_percent_of_their_mean_size": 14.3}, "DD-PBE0 against r²SCAN": {"on_each_member's_sign": {"agree": 3, "disagree": 0}, "on_each_pair's_order": {"agree": 2, "disagree": 0, "too_close_to_tell": 1}, "mean_difference": -0.167, "mean_absolute_difference_as_percent_of_the_mean_size": 1.8, "mean_absolute_difference_in_changes_between_members_as_percent_of_their_mean_size": 14.3}, "HISS against r²SCAN": {"on_each_member's_sign": {"agree": 3, "disagree": 0}, "on_each_pair's_order": {"agree": 2, "disagree": 0, "too_close_to_tell": 1}, "mean_difference": -0.667, "mean_absolute_difference_as_percent_of_the_mean_size": 7.3, "mean_absolute_difference_in_changes_between_members_as_percent_of_their_mean_size": 42.9}, "HSE06, relaxed against r²SCAN": {"on_each_member's_sign": {"agree": 3, "disagree": 0}, "on_each_pair's_order": {"agree": 2, "disagree": 0, "too_close_to_tell": 1}, "mean_difference": -0.1, "mean_absolute_difference_as_percent_of_the_mean_size": 1.1, "mean_absolute_difference_in_changes_between_members_as_percent_of_their_mean_size": 14.3}}}, {"quantity": "the mean over sites of the barrier of the lowest hop found at charge 0 (H₂ moves to another place), in eV", "methods_and_checks": ["Plane-wave PAW DFT, in periodic amorphous cells of about 72 metal atoms that a learned potential quenched and r²SCAN relaxed. r²SCAN found the structures, and the hybrids are single points there. DD-PBE0 has 1/ε∞ of exact exchange, and HISS is a double range-separated hybrid. \"HSE06, relaxed\" is no single point, but has each structure converged again in HSE06. At each charge DFT relaxed starting structures about the site, and for a full shell that stayed there a learned potential proposed more. The lowest form at the site was taken, which needn't be the lowest in the cell. Where hops were searched, it then settled, step by step, into any lower minimum that it reaches with its electrons kept, either over less than 0.2 eV or, if that minimum is no hop away, by a way no higher than its lowest hop. Values are for the settled form unless they say otherwise. Only intact H₂ was searched, and a split pair may lie lower. Its turning is treated as a harmonic vibration, which is crude in a wide void. A hop moves an O or H by over 1.5 Å to another site, or changes what an H is bonded to. It keeps any trapped electrons at every minimum and saddle on its way, and in r²SCAN has a barrier back of at least 0.15 eV. Its barrier is r²SCAN's highest saddle over the start, with no zero-point energy or correction for images. Where it has several, those within 0.1 eV of that one were tested too, and some lower ones, as where its prefactor is large. Its rate adds the waiting time over any of them that lengthens the wait by a quarter or more in some method. An untested one may still be the slowest. A rate is along that one way, and counts no time in any minimum but the start. A hop's end may fall further. A single hop may be undone, so these aren't the activation energies of diffusion. A hop is a site's lowest of its sort in r²SCAN, even where the defect would sooner ionise. A site has no value where none of that sort was converged, and may have none where its search suggests a lower one, so those that have one needn't be typical. Nor has it one in a method in which the hop is shallow, with a filled level at its start or a counted saddle over the conduction edge or within 0.3 eV of it. Two sites of a cell that give the same values, as where they lead to one form, count once. The methods share their sites, so they can agree on a difference that is only the sites' scatter, and the margin is only about one standard error of a difference. Against the RPA at the same structures, 36 barriers of defects with H were on average 12% lower in r²SCAN, and 7 to 8% in HSE06 and DD-PBE0, while HISS's scattered by 12%. For 24 of bare vacancies, the root mean square difference was 5% in HSE06 and DD-PBE0, 10% in r²SCAN and 14% in HISS. Converged again in cells eight times as large, in r²SCAN at the lower cutoff, 61 barriers moved by 0.10 eV (root mean square; 12% of their mean), and most where the defect rearranges the film widely. Nine more had saddles whose filled level lay over r²SCAN's conduction edge or within 0.3 eV of it, and at least four of those ionised. Even with their electrons kept at the defect, the nine fell by 25% on average (17% in HSE06 at those structures), and two by over 75%. We found no measured barrier or rate that is known to be this defect's, so these values are unchecked. Models of films' anneals and transistors' drift that were built on like calculations have missed their tests against measurements."], "members": [{"member": "In:Ga:Zn = 1:0:2, cooled at 10 K/ps", "note": "Over 5 of 7 sites, with a standard error of about 0.11.", "r²SCAN": 1.11, "HSE06": 1.12, "DD-PBE0": 1.12, "HISS": 1.15, "HSE06, relaxed": 1.12}, {"member": "In:Ga:Zn = 1:1:4, cooled at 10 K/ps", "note": "Over 6 of 6 sites, with a standard error of about 0.10.", "r²SCAN": 0.88, "HSE06": 0.87, "DD-PBE0": 0.87, "HISS": 0.89, "HSE06, relaxed": 0.87}, {"member": "In:Ga:Zn = 0:1:2, cooled at 30 K/ps", "note": "Over 7 of 7 sites, with a standard error of about 0.12.", "r²SCAN": 0.86, "HSE06": 0.87, "DD-PBE0": 0.85, "HISS": 0.84, "HSE06, relaxed": 0.87}], "agreement": {"margin": 0.17, "all methods": {"on_each_member's_sign": {"agree": 3, "disagree": 0}, "on_each_pair's_order": {"agree": 2, "disagree": 0, "too_close_to_tell": 1}}, "HSE06 against r²SCAN": {"on_each_member's_sign": {"agree": 3, "disagree": 0}, "on_each_pair's_order": {"agree": 2, "disagree": 0, "too_close_to_tell": 1}, "mean_difference": 0.00333, "mean_absolute_difference_as_percent_of_the_mean_size": 1.1, "mean_absolute_difference_in_changes_between_members_as_percent_of_their_mean_size": null}, "DD-PBE0 against r²SCAN": {"on_each_member's_sign": {"agree": 3, "disagree": 0}, "on_each_pair's_order": {"agree": 2, "disagree": 0, "too_close_to_tell": 1}, "mean_difference": -0.00333, "mean_absolute_difference_as_percent_of_the_mean_size": 1.1, "mean_absolute_difference_in_changes_between_members_as_percent_of_their_mean_size": null}, "HISS against r²SCAN": {"on_each_member's_sign": {"agree": 3, "disagree": 0}, "on_each_pair's_order": {"agree": 2, "disagree": 0, "too_close_to_tell": 1}, "mean_difference": 0.01, "mean_absolute_difference_as_percent_of_the_mean_size": 2.5, "mean_absolute_difference_in_changes_between_members_as_percent_of_their_mean_size": null}, "HSE06, relaxed against r²SCAN": {"on_each_member's_sign": {"agree": 3, "disagree": 0}, "on_each_pair's_order": {"agree": 2, "disagree": 0, "too_close_to_tell": 1}, "mean_difference": 0.00333, "mean_absolute_difference_as_percent_of_the_mean_size": 1.1, "mean_absolute_difference_in_changes_between_members_as_percent_of_their_mean_size": null}}}, {"quantity": "the mean over sites of log10 of the rate per second of the lowest hop found at charge 0 (H₂ moves to another place), at 400 °C", "methods_and_checks": ["Plane-wave PAW DFT, in periodic amorphous cells of about 72 metal atoms that a learned potential quenched and r²SCAN relaxed. r²SCAN found the structures, and the hybrids are single points there. DD-PBE0 has 1/ε∞ of exact exchange, and HISS is a double range-separated hybrid. \"HSE06, relaxed\" is no single point, but has each structure converged again in HSE06. At each charge DFT relaxed starting structures about the site, and for a full shell that stayed there a learned potential proposed more. The lowest form at the site was taken, which needn't be the lowest in the cell. Where hops were searched, it then settled, step by step, into any lower minimum that it reaches with its electrons kept, either over less than 0.2 eV or, if that minimum is no hop away, by a way no higher than its lowest hop. Values are for the settled form unless they say otherwise. Only intact H₂ was searched, and a split pair may lie lower. Its turning is treated as a harmonic vibration, which is crude in a wide void. A hop moves an O or H by over 1.5 Å to another site, or changes what an H is bonded to. It keeps any trapped electrons at every minimum and saddle on its way, and in r²SCAN has a barrier back of at least 0.15 eV. Its barrier is r²SCAN's highest saddle over the start, with no zero-point energy or correction for images. Where it has several, those within 0.1 eV of that one were tested too, and some lower ones, as where its prefactor is large. Its rate adds the waiting time over any of them that lengthens the wait by a quarter or more in some method. An untested one may still be the slowest. A rate is along that one way, and counts no time in any minimum but the start. A hop's end may fall further. A single hop may be undone, so these aren't the activation energies of diffusion. A hop is a site's lowest of its sort in r²SCAN, even where the defect would sooner ionise. A site has no value where none of that sort was converged, and may have none where its search suggests a lower one, so those that have one needn't be typical. Nor has it one in a method in which the hop is shallow, with a filled level at its start or a counted saddle over the conduction edge or within 0.3 eV of it. Rates are from harmonic transition-state theory with quantum modes and no thermal expansion, times Skodje and Truhlar's tunnelling factor for a parabolic barrier. A prefactor is one saddle's rate divided by exp(−barrier/kT), so it includes the zero-point energy, which the barrier leaves out. Every method's rate has r²SCAN's prefactor, in which any other mode within 15 cm⁻¹ of zero counts as 15. Two sites of a cell that give the same values, as where they lead to one form, count once. The methods share their sites, so they can agree on a difference that is only the sites' scatter, and the margin is only about one standard error of a difference. Against the RPA at the same structures, 36 barriers of defects with H were on average 12% lower in r²SCAN, and 7 to 8% in HSE06 and DD-PBE0, while HISS's scattered by 12%. For 24 of bare vacancies, the root mean square difference was 5% in HSE06 and DD-PBE0, 10% in r²SCAN and 14% in HISS. Converged again in cells eight times as large, in r²SCAN at the lower cutoff, 61 barriers moved by 0.10 eV (root mean square; 12% of their mean), and most where the defect rearranges the film widely. Nine more had saddles whose filled level lay over r²SCAN's conduction edge or within 0.3 eV of it, and at least four of those ionised. Even with their electrons kept at the defect, the nine fell by 25% on average (17% in HSE06 at those structures), and two by over 75%. We found no measured barrier or rate that is known to be this defect's, so these values are unchecked. Models of films' anneals and transistors' drift that were built on like calculations have missed their tests against measurements."], "members": [{"member": "In:Ga:Zn = 1:0:2, cooled at 10 K/ps", "note": "Over 5 of 7 sites, with a standard error of about 0.80.", "r²SCAN": 4.0, "HSE06": 3.9, "DD-PBE0": 3.9, "HISS": 3.6, "HSE06, relaxed": 3.9}, {"member": "In:Ga:Zn = 1:1:4, cooled at 10 K/ps", "note": "Over 6 of 6 sites, with a standard error of about 0.83.", "r²SCAN": 5.4, "HSE06": 5.4, "DD-PBE0": 5.4, "HISS": 5.3, "HSE06, relaxed": 5.4}, {"member": "In:Ga:Zn = 0:1:2, cooled at 30 K/ps", "note": "Over 7 of 7 sites, with a standard error of about 0.98.", "r²SCAN": 5.4, "HSE06": 5.4, "DD-PBE0": 5.5, "HISS": 5.5, "HSE06, relaxed": 5.3}], "agreement": {"margin": 1.39, "all methods": {"on_each_member's_sign": {"agree": 3, "disagree": 0}, "on_each_pair's_order": {"agree": 2, "disagree": 0, "too_close_to_tell": 1}}, "HSE06 against r²SCAN": {"on_each_member's_sign": {"agree": 3, "disagree": 0}, "on_each_pair's_order": {"agree": 2, "disagree": 0, "too_close_to_tell": 1}, "mean_difference": -0.0333, "mean_absolute_difference_as_percent_of_the_mean_size": 0.7, "mean_absolute_difference_in_changes_between_members_as_percent_of_their_mean_size": null}, "DD-PBE0 against r²SCAN": {"on_each_member's_sign": {"agree": 3, "disagree": 0}, "on_each_pair's_order": {"agree": 2, "disagree": 0, "too_close_to_tell": 1}, "mean_difference": 0.0, "mean_absolute_difference_as_percent_of_the_mean_size": 1.4, "mean_absolute_difference_in_changes_between_members_as_percent_of_their_mean_size": null}, "HISS against r²SCAN": {"on_each_member's_sign": {"agree": 3, "disagree": 0}, "on_each_pair's_order": {"agree": 2, "disagree": 0, "too_close_to_tell": 1}, "mean_difference": -0.133, "mean_absolute_difference_as_percent_of_the_mean_size": 4.1, "mean_absolute_difference_in_changes_between_members_as_percent_of_their_mean_size": null}, "HSE06, relaxed against r²SCAN": {"on_each_member's_sign": {"agree": 3, "disagree": 0}, "on_each_pair's_order": {"agree": 2, "disagree": 0, "too_close_to_tell": 1}, "mean_difference": -0.0667, "mean_absolute_difference_as_percent_of_the_mean_size": 1.4, "mean_absolute_difference_in_changes_between_members_as_percent_of_their_mean_size": null}}}]}